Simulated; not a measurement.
{"formula": "MgHgO2", "space_group": "C2/c", "property": "orbital make-up of the electronic states", "method": {"name": "r²SCAN, with Löwdin's projections of the states", "program": "our DFT code", "known_error": "In our tests on 61 crystals, our DFT code and VASP agreed within 0.05 eV on a centre and 1 point on a share nine times in ten, but another choice of orbitals often changes a share by 10 to 60% of itself, and typically moves a centre by 0.1 eV, or by 0.3 for an early metal's d and 0.7 for a metal's p."}, "notes": ["Our DFT code projects the states on free atoms' orbitals, made orthogonal by Löwdin's method, and our own script averages over energy, so counts and shares are approximate.", "A shell's centre is the mean energy of the middle 80% of its filled states, over all its element's atoms, and its marks are the means around their 10% and 90% points. Its count includes its share of the bonds, so a formally empty shell has one too.", "What a shell has below the lowest energy that is counted, as in the 2s bands of N, O and F, is left out, so its count can be short.", "Energies are from the valence-band top, and states are counted down to −12 eV, or −17 for Hg 5d. A shell may have gaps between its marks, so its centre is a mean and needn't be a level. Weight in a distant band can pull a mark far out, and the centre too.", "The shares of the highest filled and the lowest empty state are means over any states that are degenerate with them. Those within 0.3 eV can differ, since a flatter band nearby can outweigh that state.", "These states are calculated without spin–orbit coupling, which would split Hg 5d.", "The remaining notes are on the crystal's structure and ground state.", "The gap in r²SCAN is typically 20 to 30% too narrow, by our tests."], "caution": "Some of these results are doubtful; see the notes after them.", "values": {"filled_shells": {"Hg 5d": {"electrons_per_atom": 9.6, "centre_eV": -6.35, "lower_mark_eV": -7.2, "upper_mark_eV": -4.2}, "O 2p": {"electrons_per_atom": 5.3, "centre_eV": -1.85, "lower_mark_eV": -5.1, "upper_mark_eV": -0.5}}, "shares_within_0.3_eV_of_the_valence_band_top_percent": {"O 2p": 87, "Hg 5d": 8, "the rest": 5}, "shares_within_0.3_eV_of_the_conduction_band_bottom_percent": {"O 2p": 34, "Hg 5d": 16, "the rest": 50}, "shares_of_the_highest_filled_state_percent": {"O 2p": 92, "Hg 5d": 5, "the rest": 3}, "shares_of_the_lowest_empty_state_percent": {"O 2p": 30, "Hg 5d": 17, "the rest": 53}}, "structure": {"cell": {"a": 12.471, "b": 3.141, "c": 5.713, "beta": 111.36}, "sites": [["Mg", "4c", 0.25, 0.25, 0], ["Hg", "4a", 0, 0, 0], ["O", "8f", 0.1598, 0.2361, 0.5985]], "relaxed_in": "r²SCAN", "starting_structure": "a calculated one from the Alexandria database"}, "ground_state": {"method": "r²SCAN", "program": "our DFT code", "energy_above_hull_meV_per_atom": 48, "magnetic_order": "none"}, "notes_on_the_results": {"notes": ["The rest of the states lies in shells that aren't named, such as most elements' outer s, or in no orbital, as between the atoms. At the conduction-band bottom it is so large that the named shells are a poor description. Most metals' empty p shells aren't projected on, so their neighbours' counts and shares take in part of that weight.", "The remaining notes are on the crystal's structure and ground state.", "The crystal lies 48 meV per atom above another structure of this formula, one built by analogy with a form of CaHgO₂, in space group R-3m."]}, "run_times": {"this_property": ["Our DFT code, r²SCAN single point with density of states (8 atoms, 320 k-points, 3,564-point k-mesh for the density of states): 21 s on 16 vCPUs (AMD EPYC)."]}}